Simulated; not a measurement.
{"formula": "MgBeH4", "space_group": "I4_1/amd", "property": "effective masses", "method": {"name": "r²SCAN without spin–orbit coupling or phonons, as the bare bands' conductivity masses, averaged over each edge's carriers at 300 K", "program": "The DFT code and BoltzTraP2 26.3.1", "known_error": "In our tests against HSE06 with spin–orbit coupling, r²SCAN's mean masses were 8% off for the electrons of 12 semiconductors and 13% off for the holes of nine, which were mostly too light."}, "notes": ["A carrier's mass is the harmonic mean over directions.", "The distance to the next band is the least at one k-point, among the states within 0.1 eV of the edge.", "Coordinates of k are in the reciprocal axes of the conventional cell.", "The remaining notes are on the crystal's structure and ground state.", "The gap in r²SCAN is typically 20 to 30% too narrow, by our tests."], "caution": "The crystal's structure or ground state is in some doubt; see the notes after the results.", "values": {"electron_mass_mₑ": 0.45, "electron_masses_by_direction_mₑ": {"in the ab plane": 0.51, "along c": 0.38}, "electron_density_of_states_mass_mₑ": 1.2, "effective_density_of_conduction_states_at_300_K_per_cm3": 3.3e+19, "conduction_bottom_at": "near k = (0.21, 0.21, 0)", "distance_to_the_next_conduction_band_eV": 0.46, "hole_mass_mₑ": 0.9, "hole_masses_by_direction_mₑ": {"in the ab plane": 1.1, "along c": 0.64}, "hole_density_of_states_mass_mₑ": 1.5, "effective_density_of_valence_states_at_300_K_per_cm3": 4.6e+19, "valence_top_at": "zone-boundary point k = (1, 0, 0)", "distance_to_the_next_valence_band_eV": 0.0}, "structure": {"origin_choice": 2, "cell": {"a": 6.111, "c": 5.27}, "sites": [["Mg", "4a", 0, 0.75, 0.125], ["Be", "4b", 0, 0.25, 0.375], ["H", "16h", 0, 0.0688, 0.2033]], "relaxed_in": "r²SCAN", "starting_structure": "a calculated one from the Alexandria database"}, "ground_state": {"method": "r²SCAN", "program": "dft", "energy_above_hull_meV_per_atom": 7, "magnetic_order": "none"}, "notes_on_the_results": {"notes": ["Two bands meet at the valence top, to within 5 meV.", "The remaining notes are on the crystal's structure and ground state.", "The crystal lies 7 meV per atom above another structure of this formula, one from our own calculations in space group Pnma."]}, "run_times": {"this_property": ["r²SCAN single point with band energies, 3 runs (12 atoms, 5×5×5 k-mesh): from 7 s (bands at 109 k-points) to 10 s (bands at 59 k-points) on 4 vCPUs (Intel Xeon), summing to 24 s.", "r²SCAN single point with band energies, 4 runs (12 atoms, 5×5×5 k-mesh): from 3 s (bands at 206 k-points) to 6 s (bands at 248 k-points) on 16 vCPUs, summing to 17 s.", "BoltzTraP2, band interpolation and Boltzmann transport (12 atoms, 6 bands, 582 irreducible k-points): 39 s on 4 vCPUs (AMD EPYC).", "Together these used 8.7 vCPU-minutes."]}}